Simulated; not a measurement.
{"formula": "Na4Y3InO8", "space_group": "R-3m", "property": "Bader charges", "method": {"name": "r²SCAN, with Bader's analysis of the density", "program": "our DFT code", "known_error": "In our tests on over 100 crystals, our DFT code's and VASP's mean charges of an element differed by 0.01 e in the median, and by about 0.3 e at most, in perchlorates, where our DFT code's match a calculation with all the electrons."}, "notes": ["A Bader charge is not an oxidation state: in a salt it's usually smaller, and in an alloy it also counts how the atoms share the space.", "Our own script averages the atoms' charges, and gives any maximum of the density on a bond between two like atoms of a non-metal or metalloid to those atoms.", "The remaining notes are on the crystal's structure and ground state.", "The gap in r²SCAN is typically 20 to 30% too narrow, by our tests."], "values": {"mean_charges_e": {"Na": 0.86, "Y": 2.16, "In": 1.85, "O": -1.47}, "mean_basin_volumes_Å3": {"Na": 8.4, "Y": 12.3, "In": 12.5, "O": 16.5}}, "structure": {"cell": {"a": 6.717, "c": 16.505}, "sites": [["Na", "3a", 0, 0, 0], ["Na", "9e", 0.5, 0, 0], ["Y", "9d", 0.5, 0, 0.5], ["In", "3b", 0, 0, 0.5], ["O", "6c", 0, 0, 0.2372], ["O", "18h", 0.164, 0.836, 0.5719]], "relaxed_in": "r²SCAN", "starting_structure": "a calculated one from the Alexandria database"}, "ground_state": {"method": "r²SCAN", "program": "our DFT code", "energy_above_hull_meV_per_atom": 30, "magnetic_order": "none"}, "run_times": {"this_property": ["Our DFT code, r²SCAN single point with Bader charges (16 atoms, 6×6×6 k-mesh): 25 s on 4 vCPUs (Intel Xeon)."]}}